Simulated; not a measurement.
{"formula": "Sr3IrGa3", "space_group": "C2/m", "property": "electric field gradients and quadrupole couplings", "method": {"name": "r²SCAN", "program": "dft", "known_error": "These runs use's own PAW data, which differ from the ground state's."}, "notes": ["The gradients are for atoms at rest. Vzz is the tensor's principal value of largest size. A coupling is the size of eQVzz/h, for the isotope's tabulated quadrupole moment Q (Stone, IAEA, INDC(NDS)-0833, 2021). A site's number counts its element's sites in the structure's order.", "Spin–orbit coupling is left out, which can move the gradients at and beside Ir. In our tests it moved some heavy elements' by next to nothing, and Bi's in Bi₂Se₃ by over half."], "caution": "Some of these results are doubtful; see the notes after them.", "structure": {"cell": {"a": 11.896, "b": 4.406, "c": 15.391, "beta": 109.84}, "sites": [["Sr", "4i", 0.0163, 0, 0.3878], ["Sr", "4i", 0.1092, 0, 0.9207], ["Sr", "4i", 0.246, 0, 0.2381], ["Ir", "4i", 0.2711, 0, 0.6109], ["Ga", "4i", 0.3136, 0, 0.4594], ["Ga", "4i", 0.4023, 0, 0.9222], ["Ga", "4i", 0.4501, 0, 0.7595]], "relaxed_in": "r²SCAN", "starting_structure": "a calculated one from the Alexandria database"}, "values": {"sites": {"Sr1": {"Vzz_1e21_V_per_m2": -5.0, "asymmetry": 0.62, "isotope": "87Sr", "quadrupole_coupling_size_MHz": 36.9, "highest_NQR_line_MHz": 5.95}, "Sr2": {"Vzz_1e21_V_per_m2": 1.68, "asymmetry": 0.54, "isotope": "87Sr", "quadrupole_coupling_size_MHz": 12.4, "highest_NQR_line_MHz": 2.01}, "Sr3": {"Vzz_1e21_V_per_m2": -3.21, "asymmetry": 0.99, "isotope": "87Sr", "quadrupole_coupling_size_MHz": 23.7, "highest_NQR_line_MHz": 3.61}, "Ir": {"Vzz_1e21_V_per_m2": -12.8, "asymmetry": 0.79, "Vzz_axis": "towards a neighbouring Ga", "isotope": "191Ir", "quadrupole_coupling_size_MHz": 252, "highest_NQR_line_MHz": 139}, "Ga1": {"Vzz_1e21_V_per_m2": -6.34, "asymmetry": 1.0, "isotope": "69Ga", "quadrupole_coupling_size_MHz": 26.2, "highest_NQR_line_MHz": 15.1}, "Ga2": {"Vzz_1e21_V_per_m2": 4.99, "asymmetry": 0.23, "isotope": "69Ga", "quadrupole_coupling_size_MHz": 20.6, "highest_NQR_line_MHz": 10.4}, "Ga3": {"Vzz_1e21_V_per_m2": -7.82, "asymmetry": 0.98, "isotope": "69Ga", "quadrupole_coupling_size_MHz": 32.3, "highest_NQR_line_MHz": 18.6}}}, "ground_state": {"method": "r²SCAN", "program": "dft", "energy_above_hull_meV_per_atom": 40, "magnetic_order": "none"}, "notes_on_the_results": {"notes": ["By Löwdin's projections in the DFT code, Ir's d orbitals hold 8.18 electrons, and dxy + dx²−y² − (dxz + dyz)/2 − dz² is +0.05, with z along the axis of Vzz. These counts move charge from anions to cations, so they compare only between sites with like neighbours, and to about 0.03 electron. A positive imbalance makes Vzz more positive, but uneven p orbitals, which aren't counted, often outweigh it.", "The gradient at Ir is less sure than the known error says.", "At Sr1, Sr2, Sr3, Ga1, Ga2 and Ga3, a coarser mesh of k-points may change the gradient by up to a quarter, or by 0.04 × 10²¹ V/m² where it is small.", "Where the asymmetry is near 1, Vzz's sign and axis say little."]}, "run_times": {"this_property": ["r²SCAN single point with electric field gradients (14 atoms, 540 k-points): 1.9 min on 16 vCPUs (Intel Xeon).", "r²SCAN single point with electric field gradients on a coarser k-mesh as a check (14 atoms, 288 k-points): 2.4 min on 4 vCPUs (Intel Xeon).", "r²SCAN single point (14 atoms, 288 k-points): 27 s on 16 vCPUs (AMD EPYC).", "Together these used 47 vCPU-minutes."]}}